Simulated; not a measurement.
{"formula": "AgBO2", "space_group": "C2/m", "property": "large polarons", "method": {"name": "r²SCAN, by Fröhlich's model and Feynman's solution of it, from the band masses, the Born charges and the vibrations at Γ", "program": "dft", "known_error": "In our tests on six simple semiconductors and halides, the electrons' coupling lay within 20% of the value that follows from measurements in five (listed by Devreese, arXiv:cond-mat/0004497) and was half of it in CuCl (whose measured phonon we took from memory), and holes, edges of d or f bands and compounds of Pb, Bi or Po weren't tested."}, "notes": ["Masses are in electron masses, at the polar phonons' energy from each band edge, and α is the Fröhlich coupling. The model leaves out short-range forces, which can trap a carrier whatever its α.", "Here k is in the reciprocal vectors of the cell that is given.", "The remaining notes are on the crystal's structure and ground state.", "r²SCAN puts Cu's and Ag's filled d levels too high, so such a compound's gap is typically 0.8 to 1.5 eV too narrow, and can close."], "caution": "Some of these results are doubtful; see the notes after them.", "structure": {"cell": {"a": 10.089, "b": 4.033, "c": 5.128, "beta": 109.94}, "sites": [["Ag", "4i", 0.1898, 0, 0.6272], ["B", "4g", 0, 0.2514, 0], ["O", "4i", 0.0215, 0, 0.2206], ["O", "4i", 0.3886, 0, 0.968]], "relaxed_in": "r²SCAN", "starting_structure": "a calculated one from the Alexandria database"}, "values": {"electron_frohlich_coupling": 2.25, "electron_polaron_binding_meV": 113, "electron_polaron_mass_m_e": 1.1, "hole_frohlich_coupling": 3.77, "hole_polaron_binding_meV": 195, "hole_polaron_mass_m_e": 5.6, "mean_longitudinal_polar_phonon_meV": 49}, "ground_state": {"method": "r²SCAN", "program": "dft", "energy_above_hull_meV_per_atom": 76, "magnetic_order": "none"}, "notes_on_the_results": {"notes": ["ε∞ is 3.52 and ε₀ is 6.75, and 1/ε∞ − 1/ε₀, as a mean over directions, is 0.134. The longitudinal polar modes that screen most lie between 16 and 139 meV. One mean stands for them only roughly.", "Electrons, at Γ: the conductivity mass is 0.70, and α uses ⟨√m⟩² = 0.77. Summed over the polar modes, α is 2.25, and with a mean phonon of 49 meV the length √(ħ/2mω) is 10.0 Å. The polaron is bound by 113 meV, and its mass is 1.1. By direction and band, the masses run from about 0.39 to 1.7 or more, so one mass stands for them only roughly.", "Holes, at a point near k = (0.34, 0, 0.02): the conductivity mass is 2.1, and α uses ⟨√m⟩² = 2.3. Summed over the polar modes, α is 3.77, and with a mean phonon of 49 meV the length √(ħ/2mω) is 5.9 Å. The polaron is bound by 195 meV, and its mass is 5.6. By direction and band, the masses run from about 1.2 to 3.6 or more, so one mass stands for them only roughly. So heavy a carrier, with so short a length, may really be a small polaron, which this model doesn't describe.", "The remaining notes are on the crystal's structure and ground state.", "Another structure of this formula, one from the Materials Project in space group Pbcn, lies 76 meV per atom below the crystal."]}, "run_times": {"this_property": ["r²SCAN DFPT Γ-point phonons, permittivity and Born charges with their ground state (8 atoms, 200 k-points, further k-points of its own for the field's response): 30 s on 16 vCPUs (Intel Xeon).", "r²SCAN single point with band energies, 3 runs (8 atoms, 100 k-points): from 7 s (bands at 1 k-point) to 14 s (bands at 197 k-points) on 4 vCPUs (Intel Xeon), summing to 35 s.", "Together these used 10 vCPU-minutes."]}}